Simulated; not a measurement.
{"formula": "AlAs", "space_group": "F-43m", "property": "a dopant's or impurity's charge states, levels and formation energy", "of": {"defect": "Se on As's site"}, "series": ["Guests on As's site in AlAs (F-43m)", "Se on As's site in different crystals"], "results": {"r²SCAN": {"method": {"name": "r²SCAN supercell at one k-point, searched from several starting structures in PBEsol, corrected for its size, and set against HSE06's band edges, with the energies of the states that are stable or nearly so from a larger supercell of 128 atoms", "program": "VASP 6.6.1 for the supercells and the alignment of the band edges, and our DFT code for the host's permittivities, gap in HSE06 and competing phases, with our own scripts for the search, the relaxations and the size correction", "known_error": "As it's run here, 16 levels of single donors were 0.12 eV from measured ones on average, or 39% of their mean depth. It gave no value for 4 more, which may be the harder ones. The tests of the method as it's run here weren't blind: the calculation, and our rules for which values count, were refined after results on those cases had been seen, though nothing was fitted to them. With earlier builds and no larger supercell, a blind test missed our pass mark on 20 donors, whose depths were 0.15 eV from measured ones on average (75% of the mean depth). Formation energies were checked only for 8 interstitial 3d metals in Si, and were 0.43 eV (16%) from measured ones on average, and mostly too low.", "formation_energies": "They are VASP's, all lowered by 0.01 eV, which is our DFT code's difference from it on single points at a charge of +1, each with its own elements. That is because VASP's PAW files here are lighter."}, "values": {"host_band_gap_in_HSE06_eV": 2.09, "stable_charges": [1, 0], "transition_levels": [{"charges": "+1/0", "rests_on": "a hydrogen-like model with r²SCAN's band mass", "above_valence_band_eV": 2.05, "below_conduction_band_eV": 0.04, "kind": "shallow donor"}], "formation_energy_with_fermi_level_at_valence_band_top_eV": {"+1": -0.98, "0": 1.06, "-1": 3.5}, "formation_energy_with_fermi_level_in_mid_gap_eV": 0.06, "growth_for_these_energies": {"favours_the_defect": "most", "chemical_potentials_from_elements_at_0_K_eV": {"Se": -1.68, "As": -1.25}, "in_equilibrium_with": ["elemental Al", "solid Al₇Se₁₀ (structure by analogy)"]}}, "bader_charges": {"method": "Bader's partition of r²SCAN's density in our DFT code, on VASP's structures and spins, in units of e. They are usually much smaller than formal charges.", "by_the_cell's_charge": {"+1": {"guest": -1.58, "atom_that_it_replaces": -2.11, "nearest_neighbours": [{"element": "Al", "count": 4, "mean_charge": 2.11, "in_the_perfect_crystal": 2.11}]}}}, "second_code": {"method": "Our DFT code repeated the stable states in r²SCAN as single points on VASP's structures and spins, with its own PAW files and its own energies of the elements. It then searched each for a lower electronic state, with the spin free and the atoms held. The structures, the band edges, any change in a larger supercell and any hydrogen-like estimate are taken from the first calculation, so those aren't checked.", "formation_energy_from_the_elements_in_mid_gap": {"VASP_eV": -0.36, "dft_eV": -0.37, "difference_as_percent": -3.0}, "search_by_charge": {"+1": "It found no state more than 0.05 eV lower."}}}, "HSE06": {"method": {"name": "HSE06 supercell at one k-point, with the atoms relaxed from where r²SCAN left them after a search in PBEsol, and corrected for its size, with r²SCAN's changes of energy in a larger supercell of 128 atoms", "program": "Our DFT code, after the semilocal runs in VASP 6.6.1, with our own scripts for the search, the relaxations and the size correction", "known_error": "As it's run here, 19 levels of single donors were 0.10 eV from measured ones on average, or 32% of their mean depth. It gave no value for 1 more, which may be the harder ones. The tests of the method as it's run here weren't blind: the calculation, and our rules for which values count, were refined after results on those cases had been seen, though nothing was fitted to them. With an earlier build of VASP, no larger supercell and the atoms held, a blind test missed our pass mark on 20 donors, whose depths were 0.13 eV from measured ones on average (59% of the mean depth)."}, "values": {"host_band_gap_eV": 2.09, "stable_charges": [1, 0], "transition_levels": [{"charges": "+1/0", "rests_on": "a hydrogen-like model with r²SCAN's band mass", "above_valence_band_eV": 2.05, "below_conduction_band_eV": 0.04, "kind": "shallow donor"}]}}, "DD-RSH-CAM": {"method": {"name": "DD-RSH-CAM supercell at one k-point, with the atoms relaxed from where r²SCAN left them after a search in PBEsol, and corrected for its size, with r²SCAN's changes of energy in a larger supercell of 128 atoms", "program": "Our DFT code, after the semilocal runs in VASP 6.6.1, with our own scripts for the search, the relaxations and the size correction", "known_error": "As it's run here, 20 levels of single donors were 0.15 eV from measured ones on average, or 50% of their mean depth, and mostly too deep. The tests of the method as it's run here weren't blind: the calculation, and our rules for which values count, were refined after results on those cases had been seen, though nothing was fitted to them. With an earlier build of VASP, no larger supercell and the atoms held, a blind test missed our pass mark on 17 donors, whose depths were 0.19 eV from measured ones on average (79% of the mean depth)."}, "values": {"stable_charges": null, "transition_levels": null}}}, "agreement": "The functionals r²SCAN and HSE06 agree that this defect can turn positive (a donor level), and that it is stable at a charge of +1 and 0. A level counts here however deep it is, and needn't dope the crystal. The defect has no settled list of charges in DD-RSH-CAM. The one level that can be compared is (+1/0): r²SCAN and HSE06 make it shallow by the same hydrogen-like model, and differ by under 1% of the gap. Levels that aren't settled in DD-RSH-CAM are left out of this comparison, and may differ more. These results aren't independent: the hybrids start from r²SCAN's structures and spins, or from each other's, and try no other charge, and r²SCAN takes HSE06's band edges.", "formation_energy_from_the_elements_in_mid_gap": {"about": "The guest comes from its element at 0 K, and any atom that it replaces returns to its own, so no compound limits their chemical potentials. The Fermi level is in the middle of HSE06's gap, and each method has its own lowest charge there. The elements have r²SCAN's structures and magnetic orders in each method, but for weak moments and moves worth under 0.05 eV, and any change that r²SCAN found in a larger supercell is added in each. Unless it's noted otherwise, the r²SCAN and rev-vdW-DF2 values are VASP's, shifted by our DFT code's difference from it on single points in r²SCAN. The HSE06 value comes from the same code and supercells as its levels, with no dispersion forces. The rev-vdW-DF2 value comes from single points in VASP on r²SCAN's structures and spins, at each charge within 0.5 eV of the lowest in r²SCAN. HSE06's and rev-vdW-DF2's formation energies haven't been checked against measurements.", "r²SCAN": {"program": "VASP, shifted towards our DFT code", "charge": 1, "energy_eV": -0.37}, "HSE06": {"program": "our DFT code", "charge": 1, "energy_eV": -0.37, "by_charge_with_fermi_level_at_valence_band_top_eV": {"+1": -1.42}}, "rev-vdW-DF2": {"program": "VASP, shifted towards our DFT code", "charge": 1, "energy_eV": -0.34}, "agreement": {"on_the_sign": "they agree", "spread_eV": 0.03, "spread_as_percent_of_the_mean_size": 8}}, "explaining_quantities": {"about": "These are for the first supercell, and the charges that came out stable, except those whose energy is only an estimate. Each functional relaxes from the last one's structure, and stops once it's predicted to gain under 8 meV more (16 in r²SCAN, after its first step), so distances may be a few hundredths of an Å off its own minimum, or still the last one's. One k-point can split bonds that should be equal, by as much as 6% for a soft centre in a narrow gap, and so a splitting of that size doesn't show a real distortion. A guest's move off its site may be false too. Orbitals are Kohn–Sham ones at the supercell's one k-point, which misses the band edges, and count from that functional's own valence-band top with no correction for the cell's charge, so they aren't transition levels. The nearest atoms needn't all be bonded.", "host_band_edges_on_r²SCAN's_structure_with_the_mean_potentials_aligned": {"r²SCAN": {"valence_band_top_eV": 0.0, "conduction_band_bottom_eV": 1.81}, "HSE06": {"valence_band_top_eV": -0.24, "conduction_band_bottom_eV": 1.85}}, "host_static_permittivity_in_r²SCAN_principal_values": [10.2, 10.2, 10.2], "r²SCAN": {"moments_and_shares": "within VASP's atomic spheres", "nearest_atoms_of_the_replaced_atom_Å": {"Al": [2.46, 2.46, 2.46, 2.46]}, "by_charge": {"+1": {"no_atom_moved_in_this_functional": true, "nearest_atoms_Å": {"Al": [2.55, 2.55, 2.56, 2.56]}, "guest_off_its_site_Å": 0.01, "largest_move_of_a_host_atom_Å": 0.1, "the_cell's_moment_μB": 0, "highest_filled_orbital": {"eV": -0.15, "percent_on_the_guest": 1}, "lowest_empty_orbital": {"eV": 2.25, "percent_on_the_guest": 8}}}}, "HSE06": {"moments_and_shares": "Hirshfeld's and Voronoi's, in our DFT code", "nearest_atoms_of_the_replaced_atom_Å": {"Al": [2.46, 2.46, 2.46, 2.46]}, "by_charge": {"+1": {"no_atom_moved_in_this_functional": true, "nearest_atoms_Å": {"Al": [2.55, 2.55, 2.56, 2.56]}, "guest_off_its_site_Å": 0.01, "largest_move_of_a_host_atom_Å": 0.1, "the_cell's_moment_μB": 0, "highest_filled_orbital": {"eV": -0.2, "percent_on_the_guest": 1}, "lowest_empty_orbital": {"eV": 2.56, "percent_on_the_guest": 3}}}}, "DD-RSH-CAM": {"moments_and_shares": "Hirshfeld's and Voronoi's, in our DFT code", "nearest_atoms_of_the_replaced_atom_Å": {"Al": [2.46, 2.46, 2.46, 2.46]}, "by_charge": {"+1": {"is_settled": false, "nearest_atoms_Å": {"Al": [2.54, 2.54, 2.55, 2.55]}, "guest_off_its_site_Å": 0.01, "largest_move_of_a_host_atom_Å": 0.09, "the_cell's_moment_μB": 0, "highest_filled_orbital": {"eV": -0.21, "percent_on_the_guest": 1}, "lowest_empty_orbital": {"eV": 2.69, "percent_on_the_guest": 3}}, "0": {"is_settled": false, "no_atom_moved_in_this_functional": true, "nearest_atoms_Å": {"Al": [2.56, 2.56, 2.56, 2.56]}, "guest_off_its_site_Å": 0.02, "largest_move_of_a_host_atom_Å": 0.11, "the_cell's_moment_μB": 1, "moment_on_the_guest_μB": 0.03, "highest_filled_orbital": {"eV": 2.22, "percent_on_the_guest": 3}, "lowest_empty_orbital": {"eV": 2.75, "percent_on_the_guest": 2}}}}}, "structure": {"host": {"relaxed_in": "r²SCAN", "relaxed_by": "our DFT code", "cell": {"a": 5.679}, "sites": [["Al", "4a", 0, 0, 0], ["As", "4c", 0.25, 0.25, 0.25]], "starting_structure": "a measured one from the Crystallography Open Database"}, "defect_in_r²SCAN": {"supercell_vectors_Å": [[-8.518, 0.0, 8.518], [0.0, 8.518, 8.518], [-8.518, 8.518, 0.0]], "the_16_nearest_atoms_from_the_guest_by_charge_Å": {"+1": [["Al", 1.48, -1.46, 1.48], ["Al", -1.48, -1.46, -1.48], ["Al", -1.47, 1.49, 1.47], ["Al", 1.47, 1.49, -1.47], ["As", -2.83, -0.01, 2.84], ["As", 2.84, -0.01, -2.84], ["As", 2.85, -2.83, -0.01], ["As", -0.01, -2.84, 2.84], ["As", -2.84, -2.84, 0.01], ["As", 0.02, -2.84, -2.84], ["As", 2.84, 0.03, 2.84], ["As", 2.84, 2.85, 0.02], ["As", 0.02, 2.85, 2.84], ["As", -2.84, 2.86, -0.02], ["As", -2.85, 0.03, -2.85], ["As", -0.02, 2.86, -2.84]]}}}, "notes": {"on all the methods": ["Charges from +1 to −1 were calculated, in a supercell of 54 atoms whose images lie 12.0 Å apart. There, at one mean-value k-point, away from Γ, VASP relaxed 33 defect structures with PBEsol, and then, with r²SCAN, the best at each charge that the defect held. A relaxation stops, often at its first step in the second functional, once it is predicted to gain under 4 meV more in the first or 8 meV in the second (16 after its first step), and that gain is counted. One that runs out of steps may have up to 50 meV left. The size correction (after Kumagai and Oba) uses a static permittivity of 10.3. Of the structures in PBEsol, 20 began from random distortions, at charges of +1, 0 and −1. Where PBEsol left other forms near the best there, the lowest few were relaxed in r²SCAN too. Last, two in PBEsol began from the best structure of a nearby charge. That stage found no clearly lower state that is counted.", "Every value leaves out spin–orbit coupling, which in r²SCAN narrows the host's gap by 0.09 eV (5%).", "The host was relaxed with its symmetry kept. On a coarser k-mesh that both codes took, VASP's gap with the supercell's PAW files differs from our DFT code's in HSE06 by +0.011 eV (+0.5%), and in DD-RSH-CAM by +0.055 eV (+2.5%). The conduction-band bottom is set by our DFT code's gap, so depths below it from VASP's cells would change by as much against VASP's own.", "DD-RSH-CAM's share of exact exchange comes from the electronic permittivity in r²SCAN, and wasn't made self-consistent. Fitted to the screening in the random-phase approximation on r²SCAN's bands, its inverse range is 1.19 Å⁻¹.", "The search can still miss a lower structure. In 91 settled defects of a random sample, twelve further random starting structures at each charge that they held lowered the least energy at some Fermi level by over 0.1 eV in 11, in r²SCAN's first supercell. The median of those falls was 0.4 eV (17% of the gap), and the largest 1.9 eV. Counting unstable charges too, 27 of 424 states fell by over 0.1 eV. This record's values include no such further random structures.", "To scale any error here, 0.1 eV is 4.8% of this crystal's gap in HSE06. The tests and other runs of ours that the methods' notes cite mostly used earlier builds of the programs."], "on r²SCAN": ["Aligned by the mean electrostatic potential, HSE06's valence-band top lies 0.24 eV below r²SCAN's, and its conduction-band bottom 0.05 eV above r²SCAN's, whose gap is 1.81 eV with the supercell's settings. Unless it is said below, a deep level stays put while those edges move, so its depth changes by that edge's shift.", "With r²SCAN, VASP also relaxed the states that are stable or nearly so in a larger supercell, of 128 atoms whose images lie 16.1 Å apart, and corrected them likewise. That changed their energies by 0.00 eV at +1 and −0.14 eV at 0. The results include those changes, while the structures are the first cell's. Any other charge takes the change of the nearest one that was repeated. Counting from the valence-band top, the first cell alone gave (+1/0) shallow, about 0.042 eV from the conduction-band bottom by a hydrogen-like model.", "The level (+1/0) is shallow: no deeper state of its electron was found by a search that began in PBEsol, and a hydrogen-like model with a calculated band mass of 0.33 free-electron masses binds it by roughly 0.042 eV. No negative state was found to be stable in the gap (though the crossing (+1/−1) lies only 0.15 eV inside the conduction band).", "At a charge of +1, it has 4 Al at 2.55 Å, where As had 4 Al at 2.46 Å.", "At a charge of −1 it or the atoms near it can rearrange, but the best such structure that was found misses being stable by 0.35 eV where it comes nearest: it has 3 Al at 2.48 Å, where As had 4 Al at 2.46 Å (of which 1 Al is now 3.79 Å away), and one Al atom has moved 1.3 Å away from the defect's site.", "With the Fermi level less than 0.98 eV above the valence-band top its energy is below zero, so it would form until it had pushed the Fermi level back.", "The chemical potentials rest on energies at 0 K in r²SCAN, by our DFT code, of the elements, the host and any competing phases, each relaxed within its symmetry and searched for lower magnetic states in small cells. Those phases were picked from lists of known and predicted crystals by earlier calculations and learned potentials' estimates, so one may have been missed. Unmeasured cells that seem to be only the host with a little of the guest weren't counted.", "The potentials depend on a compound of which our lists have no measured structure. If it isn't really so stable, the defect would usually cost less.", "Only the nearest neighbours are listed, so longer bonds may be left out."], "on HSE06": ["Our DFT code then relaxed the perfect cell and three of the defect's structures in HSE06, on the same lattice. The perfect cell's atoms hardly moved. The valence-band top is the perfect cell's highest level, moved by HSE06's step from its k-point to the true top, and the gap of 2.1 eV is HSE06's by our DFT code.", "At each structure's end our DFT code searched for a lower electronic state, with the net spin free. The atoms were held in that search, so it can miss a state that is lower only once they have moved. For the states that count it found none more than 0.03 eV lower.", "With r²SCAN, VASP also relaxed the states that are stable or nearly so in a larger supercell, of 128 atoms whose images lie 16.1 Å apart, and corrected them likewise. That changed their energies by 0.00 eV at +1 and −0.14 eV at 0. HSE06 wasn't run in that cell, and its energies at those charges are given the same changes. Any other charge takes the change of the nearest one that was repeated.", "As the Fermi level rises through the gap, the defect's charge goes from +1 to 0. (+1/0) is shallow: no deeper state of its electron was found, and a hydrogen-like model with a calculated band mass of 0.33 free-electron masses binds it by roughly 0.042 eV. No negative state was found to be stable in the gap (though the crossing (+1/−1) lies only 0.15 eV inside the conduction band).", "Counting from the valence-band top, the study from r²SCAN's energies, in the same gap, has (+1/0) shallow, about 0.042 eV from the conduction-band bottom by a hydrogen-like model.", "At a charge of +1, it has 4 Al at 2.55 Å, where As had 4 Al at 2.46 Å.", "At a charge of −1 it can rearrange, but the best such structure that was found misses being stable by 0.34 eV where it comes nearest: it has 3 Al at 2.47 Å, where As had 4 Al at 2.46 Å (of which 1 Al is now 3.72 Å away), and one Al atom has moved 1.3 Å away from the defect's site.", "The defect's own relaxation in HSE06 gained 0.00 eV at +1, 0.00 eV at 0 and 0.02 eV at −1.", "A shallow level's depth isn't the hybrid's own, since the model takes the mass and permittivity that the study in r²SCAN used.", "Only the nearest neighbours are listed, so longer bonds may be left out."], "on DD-RSH-CAM": ["Our DFT code then relaxed the perfect cell and three of the defect's structures in DD-RSH-CAM, on the same lattice. The perfect cell's atoms hardly moved. The valence-band top is the perfect cell's highest level, moved by DD-RSH-CAM's step from its k-point to the true top, and the gap of 2.2 eV is DD-RSH-CAM's by our DFT code. DD-RSH-CAM's share of exact exchange falls from 100% at short range to 12% at long range, which is the inverse of the crystal's electronic permittivity, and is half way between at 0.4 Å.", "At each structure's end our DFT code searched for a lower electronic state, with the net spin free. The atoms were held in that search, so it can miss a state that is lower only once they have moved. For the states that count it found none more than 0.03 eV lower.", "With r²SCAN, VASP also relaxed the states that are stable or nearly so in a larger supercell, of 128 atoms whose images lie 16.1 Å apart, and corrected them likewise. That changed their energies by 0.00 eV at +1 and −0.14 eV at 0. DD-RSH-CAM wasn't run in that cell, and its energies at those charges are given the same changes. Any other charge takes the change of the nearest one that was repeated.", "Its levels in DD-RSH-CAM aren't settled, since at a charge of 0 a carrier has a wide orbital, which in so small a cell gains up to 0.2 eV too much by exchange with itself.", "Counting from the valence-band top, the study from r²SCAN's energies, in HSE06's gap of 2.1 eV, has (+1/0) shallow, about 0.042 eV from the conduction-band bottom by a hydrogen-like model.", "These further numbers aren't settled. By DD-RSH-CAM's own states, at +1, 0 and −1, (+1/0) lies 0.06 eV below the conduction-band bottom. The energy of so spread an electron depends on the cell. At its one k-point, the perfect crystal's lowest empty level lies 0.56 eV above the conduction-band bottom, and the electron gains up to 0.21 eV by exchange with itself."]}, "run_times": ["HSE06 single point, with a search for lower states, in our DFT code (54 atoms): 133 s on 8 vCPUs (AMD EPYC).", "HSE06 relaxation, with a search for lower states, in our DFT code, 4 runs (54 atoms): 56 to 330 s each on 8 vCPUs (AMD EPYC, Intel Xeon).", "HSE06 band edges of the host in our DFT code (2 atoms): 4 s on 16 vCPUs (AMD EPYC).", "DD-RSH-CAM single point, with a search for lower states, in our DFT code (54 atoms): 137 s on 8 vCPUs (AMD EPYC).", "DD-RSH-CAM relaxation, with a search for lower states, in our DFT code, 4 runs (54 atoms): 70 to 454 s each on 8 vCPUs (AMD EPYC, Intel Xeon).", "DD-RSH-CAM band edges of the host in our DFT code (2 atoms): 8 s on 16 vCPUs (AMD EPYC).", "HSE06 single point of a reference in our DFT code, 2 runs (2 to 3 atoms): 17 to 28 s each on 8 vCPUs (AMD EPYC).", "r²SCAN single point, with a search for lower states, in our DFT code, 2 runs (54 atoms): 33 to 79 s each on 8 vCPUs (AMD EPYC, Intel Xeon).", "r²SCAN single point of a reference in our DFT code, 2 runs (2 to 3 atoms): 3 to 5 s each on 8 vCPUs (AMD EPYC)."]}